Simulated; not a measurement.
{"step": "SiH3CH3* → SiH2CH3* + H*", "covered_by": "Si*, 14 in the cell, or 13.4 a nm²", "face": "δ-Ni₂Si(100)", "about": "Part of a network of reactions for the thermal atomic layer deposition of Ni2Si on itself. The slab was cut from the crystal at rev-vdW-DF2's lattice (a = 5.016, b = 3.715, c = 7.040 Å), and is 6.9 Å thick, with its lowest 44% of atoms held and Ni outermost. In rev-vdW-DF2 it had the lowest surface energy, by only 1 to 3%, of 57 endings of 9 low-index faces that aren't polar, each in its smallest cell, at chemical potentials midway between those of the film's equilibria with its two neighbouring solids. In rev-vdW-DF2's tests of this slab with Cl, CO and an adatom, a finer k-mesh than the energies' moved an energy of adsorption by up to 0.007 eV (0.5%), a wider cell (where the site was the same) by 0.009 eV (0.7%), and more held layers by 0.07 eV (5.0%), where the percentages are of those energies' mean size. The film is taken to be this form of the crystal, though it may grow in another, or be amorphous.", "method": "Plane-wave PAW DFT in our DFT code. rev-vdW-DF2 made the structures and vibrations, from starts that learned potentials proposed, and r²SCAN+rVV10, optB88-vdW and RPBE are single points on those structures. optB88-vdW is close kin to rev-vdW-DF2, so their agreement shows little. RPBE has no dispersion, so it binds large fragments too weakly, to the slab and to each other. A star marks what is adsorbed. Energies are electronic, with no zero-point energy unless they say so. PET-MAD ran with D3 dispersion. The slab is Ni48Si24, with its lowest 32 atoms held, in a cell of 1.05 nm² by 25 Å, with a dipole correction. Its k-mesh is 2×2 shifted for structures and 3×3 for energies, which are extrapolated from a Gaussian smearing of 0.2 eV. Each energy had a search for lower electronic states. rev-vdW-DF2's also tested for a magnet, and the other methods have spin only where it found one. In a bond or a structure the slab's atoms are marked (s) and the layer's (l), and z is from the slab's highest atom under the layer alone. Atoms count as bonded within 1.22 times the sum of their covalent radii plus 0.1 Å, and hollows of different stacking aren't told apart. Wavenumbers are with the slab held still, so by the reduced mass the stretch of a bond to one of its atoms is too low, by up to about half where that atom is much the lighter. The layer is held still too, so the stretch of a heavy atom's bond to one of its light atoms can be several times too low. The layer serves as the surface. Its atoms stay near their places in the lowest arrangement found in which all touch the slab, and none of the slab's moves by over about 1.8 Å. Each energy is taken against that layer alone. Whatever the equation names is added to the whole layer. Whether such a layer would form, or last at a process's temperature, isn't tested here. Each reactant and product is at its lowest found, in a cell of its own with the whole layer. But SiH3CH3* was sought by landing the free molecule, so a lower form may lie behind a barrier. A path may pass through such a form, and the values still count from the given one.", "the_layer_alone_in_rev-vdW-DF2": {"copies_by_their_bonds": {"Si to 2 Ni": 4, "Si to 3 Ni and 2 Si": 4, "Si to 2 Ni and 1 Si": 2, "Si to 3 Ni and 1 Si": 2, "Si to 1 Ni": 2}, "contacts_of_bonding_length_between_copies": {"Si–Si": 18}}, "search": "The learned potential PET-MAD began 18 scans and 40 guesses with the bonds half made, and refined the lowest. DFT tried 3 of its lowest paths, and a lower one may exist. Moves between sites are taken to be faster than the step.", "known_errors": ["Against 15 barriers of small molecules on Ru, Rh, Ir and NiAl, derived from measurements (three are those of functionals that match molecular beams, one of them RPBE), the mean absolute error was 0.41 eV (46% of the mean size) in rev-vdW-DF2, 0.50 (55%) in r²SCAN+rVV10, 0.35 (39%) in optB88-vdW and 0.16 (18%) in RPBE. On average rev-vdW-DF2 put the 7 from the gas 0.56 eV (77%) too low, the 5 splittings on the surface 0.29 eV (31%) too low and the 3 recombinations 0.28 eV (22%) too high. In rev-vdW-DF2, 29 differences between them of over 0.2 eV (0.87 on average) were 58% off, and 86% had the right sign. So rev-vdW-DF2 missed our pass mark (0.2 eV and 25%, with differences under 50% off and 85% right in sign). RPBE met it. Trends between faces are barely tested. No measured case had a halogen, a precursor or a large ligand, or was on Mo or a silicide.", "That check is of clean faces. Among spectators only two values were checked, water's binding among O on Ru and CO's barrier to burning among O on Rh (with 0.44 of a layer, against the measured 0.5), and the mean absolute error was 0.18 eV (20% of the mean size) in rev-vdW-DF2, 0.33 (37%) in r²SCAN+rVV10, 0.18 (21%) in optB88-vdW and 0.27 (30%) in RPBE. These are too few for a pass.", "A lower arrangement may exist. A fragment that is no step's reactant has seldom had such a start.", "Of 161 random states and tops on covered faces, a search twice as long from another seed found one lower by over 0.1 eV for 29 (18%), by 1.12 eV at most, and only a higher one for 25. It found one for 1 of the 2 that had none.", "In 14 random cases with no spin in the narrower cells, VASP's r²SCAN+rVV10 gave the saddles' heights over their two ends within 0.008 eV of this program's on average (1.0% of their mean size), and 0.04 eV at worst."], "outcome": "The top is a saddle that was converged on DFT's forces, with a negative curvature along its mode. DFT relaxations from its two sides gave the structures before and after it. Those could stop at 0.05 eV/Å, so either may be a shelf and no true minimum.", "top_above_the_reactants_eV": {"covered": {"rev-vdW-DF2": 0.59, "r²SCAN+rVV10": 0.37, "optB88-vdW": 0.74, "RPBE": 0.68, "range": "0.37 eV, 62% of their mean size (0.37 eV without RPBE)"}, "clean": {"rev-vdW-DF2": 0.19, "r²SCAN+rVV10": 0.22, "optB88-vdW": 0.21, "RPBE": 0.17}}, "top_above_the_free_molecule_eV": {"covered": {"rev-vdW-DF2": 0.2, "r²SCAN+rVV10": -0.01, "optB88-vdW": 0.28, "RPBE": 0.87, "range": "0.88 eV, 259% of their mean size (0.29 eV without RPBE)", "signs": "too near zero to tell"}, "clean": {"rev-vdW-DF2": -1.61, "r²SCAN+rVV10": -1.88, "optB88-vdW": -1.45, "RPBE": -0.87}}, "top_above_the_products_eV": {"covered": {"rev-vdW-DF2": 1.87, "r²SCAN+rVV10": 2.21, "optB88-vdW": 1.9, "RPBE": 2.0, "range": "0.34 eV, 17% of their mean size (0.34 eV without RPBE)"}, "clean": {"rev-vdW-DF2": 0.65, "r²SCAN+rVV10": 0.77, "optB88-vdW": 0.53, "RPBE": 0.57}}, "reaction_energy_eV": {"covered": {"rev-vdW-DF2": -1.28, "r²SCAN+rVV10": -1.84, "optB88-vdW": -1.17, "RPBE": -1.33, "range": "0.67 eV, 48% of their mean size (0.67 eV without RPBE)", "signs": "agree"}, "clean": {"rev-vdW-DF2": -0.46, "r²SCAN+rVV10": -0.55, "optB88-vdW": -0.32, "RPBE": -0.39}}, "rise_of_the_top_from_the_clean_face_eV": {"rev-vdW-DF2": 1.81, "r²SCAN+rVV10": 1.87, "optB88-vdW": 1.73, "RPBE": 1.74, "range": "0.14 eV, 8% of their mean size (0.14 eV without RPBE)", "signs": "agree"}, "rates": {"about": "By transition-state theory, at kT/h over the highest in free energy of the top and the two sides, with no tunnelling, diffusion or count of equivalent paths. Where two fragments meet, a constant is per site, and is to be multiplied by both coverages. The adsorbate's atoms vibrate harmonically on a rigid slab, with imaginary modes and those under 50 cm⁻¹ raised to that, which understates the entropy of what is loosely bound. They leave out the layer's own vibrations and the entropy of its arrangements.", "°C": [200, 300, 400], "forward": {"rev-vdW-DF2_zero_point_change_to_the_top_eV": -0.06, "rev-vdW-DF2_prefactor_over_the_top_at_300_°C_per_s": "4.0e+11", "log10_rate_constant_per_s": {"rev-vdW-DF2": [6.0, 7.0, 7.7], "r²SCAN+rVV10": [8.3, 8.9, 9.3], "optB88-vdW": [4.4, 5.7, 6.6], "RPBE": [5.1, 6.2, 7.0], "range": [3.9, 3.2, 2.7], "range_without_RPBE": [3.9, 3.2, 2.7]}}, "backward": {"rev-vdW-DF2_zero_point_change_to_the_top_eV": -0.06, "rev-vdW-DF2_prefactor_over_the_top_at_300_°C_per_s": "6.3e+12", "log10_rate_constant_per_s": {"rev-vdW-DF2": [-6.6, -3.2, -0.7], "r²SCAN+rVV10": [-10.2, -6.1, -3.3], "optB88-vdW": [-6.9, -3.4, -1.0], "RPBE": [-8.0, -4.3, -1.7], "range": [3.6, 2.9, 2.6], "range_without_RPBE": [3.6, 2.9, 2.6]}}, "from_the_gas": {"about": "Of an ideal gas that is trapped at every collision, and then either leaves or takes this step, on 15 sites a nm².", "collisions_per_site_and_s_at_10_Pa": [12000.0, 11000.0, 10000.0], "log10_chance_per_collision": {"rev-vdW-DF2": [-5.1, -4.7, -4.3], "r²SCAN+rVV10": [-2.9, -2.8, -2.7], "optB88-vdW": [-6.0, -5.4, -4.9], "RPBE": [-12.3, -10.6, -9.3], "range": [9.4, 7.8, 6.6], "range_without_RPBE": [3.1, 2.6, 2.2]}}}, "in_rev-vdW-DF2": {"apart": {"SiH3CH3*": "no bond to the slab", "SiH2CH3*": "Si to 1 Si", "H*": "H to 1 Si"}, "along_the_path": {"before": {"eV_against_the_top_on_the_structures_mesh": -0.43, "parting_Si5–H8_Å": 1.51, "bonded": "no bond to the slab"}, "top": {"eV_against_the_top_on_the_structures_mesh": 0.0, "parting_Si5–H8_Å": 1.86, "bonded": "Si to 1 Si; H to 1 Si"}, "after": {"eV_against_the_top_on_the_structures_mesh": -0.8, "parting_Si5–H8_Å": 3.31, "bonded": "Si to 1 Si; H to 1 Si"}}, "at_the_top": {"bonds_to_the_slab_Å": {"Si5–Si(l)": [2.88], "H8–Si(l)": [1.56]}, "own_bonds_Å": {"C1–H2": 1.1, "C1–H3": 1.1, "C1–H4": 1.1, "C1–Si5": 1.88, "Si5–H6": 1.5, "Si5–H7": 1.49, "Si5–H8": 1.86}, "bader_charge_e": -0.34, "bader_charges_e": {"C1": -0.72, "H2": 0.03, "H3": 0.02, "H4": 0.03, "Si5": 2.25, "H6": -0.64, "H7": -0.64, "H8": -0.66}, "work_function_eV": {"the_layer_alone": 4.92, "with_it": 4.32}, "wavenumbers_cm-1": "215i 56 70 92 145 162 277 405 574 591 659 664 798 845 869 1231 1393 1401 1786 2047 2139 2929 3006 3027", "structure_Å": "C1 0.00 0.00 4.47; H2 -0.75 0.60 3.94; H3 -0.52 -0.77 5.05; H4 0.54 0.66 5.17; Si5 1.24 -0.73 3.27; H6 1.96 0.42 2.63; H7 2.18 -1.68 3.94; H8 -0.19 -1.84 2.83; Si(l) -0.06 -2.54 1.44"}}, "notes": ["SiH3CH3* is bound differently on the clean face (Si to 2 Ni; H to 1 Ni (×2)), so the two faces' values are of unlike states.", "SiH3CH3* is taken as it lands from the gas, with no full bond from its Si to the slab. A form with one may be much lower, and may be the one in which it lands on another face.", "The two faces' tops are bound in unlike ways, so their difference includes a change of path.", "In RPBE the reactant lies above the free molecule at this structure, so barriers and rates from that state mean little there."], "doubts": ["Some of these results are doubtful; see the notes after them."], "notes_on_the_results": {"doubts": ["On PET-MAD 7 of 40 starts of SiH3CH3* on the clean face broke up, so it may split as it lands. Its state is only the lowest that stayed whole.", "SiH2CH3* moves an atom of the slab or the layer by 0.85 Å, so it doesn't simply lie on the face as that was cut.", "H* moves an atom of the slab or the layer by 0.86 Å, so it doesn't simply lie on the face as that was cut.", "The top moves an atom of the slab or the layer by 0.82 Å, so it doesn't simply lie on the face as that was cut."]}, "run_times": ["a search for a fragment's layers with the learned potential PET-MAD (97 atoms): 3,870 s on 16 vCPUs (AMD EPYC).", "anneals by molecular dynamics, and relaxations with a learned potential, and not DFT (86 atoms): 100 s on one shared H100.", "relaxations with a learned potential, and not DFT (86 atoms): 1 s on one shared H100.", "rev-vdW-DF2 relaxation of a slab in our DFT code, 5 runs (86 atoms): 56 to 94 s each on 16 vCPUs (AMD EPYC).", "rev-vdW-DF2 single point on a slab in our DFT code, with a search for lower electronic states, 4 runs (86 to 94 atoms): 45 to 583 s each on 16 vCPUs (AMD EPYC, Intel Xeon).", "a search for a fragment's poses with the learned potential PET-MAD (94 atoms): 288 s on 16 vCPUs (AMD EPYC).", "a search for a step's saddles with the learned potential PET-MAD (94 atoms): 1,267 s on 16 vCPUs (AMD EPYC).", "rev-vdW-DF2 search for a saddle and its ends in our DFT code, with the learned potential PET-MAD choosing the steps (94 atoms): 785 s on 16 vCPUs (AMD EPYC).", "r²SCAN+rVV10 single point on a slab in our DFT code, with a search for lower electronic states, 2 runs (86 to 94 atoms): 115 to 226 s each on 16 vCPUs (AMD EPYC, Intel Xeon).", "optB88-vdW single point on a slab in our DFT code, with a search for lower electronic states, 2 runs (86 to 94 atoms): 66 to 93 s each on 16 vCPUs (Intel Xeon).", "RPBE single point on a slab in our DFT code, with a search for lower electronic states, 2 runs (86 to 94 atoms): 58 to 63 s each on 16 vCPUs (AMD EPYC, Intel Xeon).", "rev-vdW-DF2 force constants of an adsorbate by finite differences in our DFT code, 2 runs (94 atoms): 380 to 411 s each on 16 vCPUs (AMD EPYC)."]}